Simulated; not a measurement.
{"film": "amorphous InGaZnO₄ of low density (5.53 g/cm³)", "defect": "one added H", "method": "Plane-wave PAW DFT in VASP 6.6.1, with the potentials In_d, Ga_d_GW, Zn, O and H, at 450 eV, in a periodic amorphous cell of about 72 metal atoms, made self-consistent at the one k-point (¼, ¼, ¼). Each run begins with a rough one in PBEsol, which in a charged cell gives a BRMIX warning, as it starts from neutral atoms. Every run is a single point at a structure that r²SCAN relaxed in our DFT code, in a cell that a learned potential had quenched. A defect's structure is a minimum from a search about one site. It needn't be the lowest there, nor its charge the stable one. The cell has one defect for about 100 O, and a uniform background cancels any charge. Its O are matched to the perfect film's by the least movement, which also names any vacant site, and a distance from the defect is from the nearest of that site and its H. r²SCAN and LAK are meta-GGAs, and HSE06 is a screened hybrid. A shift is a core electron's binding energy, as XPS sees it, less its element's mean in the perfect cell. An initial-state shift has no hole, and is that of the depth of r²SCAN's 1s level, for the metals too. A shift with the hole comes from the cost in total energy of taking an electron from one atom's O 1s, In 3d, Ga 2p or Zn 2p shell and out of the cell, while the valence electrons relax, without spin, and the atoms and the other core electrons are held. That cost less the 1s level's depth is set against its mean over eight O, or two atoms of that metal, drawn at random from the perfect cell, and the difference is added to the initial-state shift. A defect's cell is aligned with the perfect one on the levels of the half of the atoms that lie furthest from the defect. The atoms described are any hydroxyl's O, the nearest metal to any H on metal and, where electrons are trapped, the nearby metal or pair of metals whose spheres gain most s electrons in r²SCAN. Beside an H, those must also match the metals that hold the electrons in our DFT code. If that leaves no O or no metal, the most changed one is added, which is that within 4 Å whose 1s level the defect moves most, up or down. In, Ga and Zn count as bonded to O within 2.65, 2.35 and 2.5 Å, and to H within 2.45, 2.2 and 2.25, and H to O within 1.3.", "film's_making": "The film is modelled by 8 cubic, periodic and stoichiometric cells of 168 atoms, with no surface and no hydrogen of their own. A learned potential cooled each from a melt, at 10 K/ps from 1,900 to 700 K, in a swollen box that it then released, which left it less dense, with wider voids. r²SCAN relaxed the cells to zero pressure, though a cube keeps a shear stress of about 1 GPa, and aged them: it put a vacancy (neutral, and +2) or a proton at each O, or a hydride beside each metal atom, relaxed, undid that and relaxed again, and kept any form that was over 0.04 eV lower with no O–O or metal–metal bond. A wider search can still find lower ones. A sputtered or ALD film isn't made so, and its structure may differ.", "known_errors": "An initial-state shift can have the wrong sign beside a defect: in our first 450 or so defects, r²SCAN's hole added 0.4 to 1.0 eV at a hydroxyl, and took 0.3 to 1.0 eV from a metal with trapped electrons, 0.2 ± 0.1 from a hydride's metal and 0.1 ± 0.2 from an O beside a vacancy. Beside a charged defect that was alone, with no free carriers, the shifts would be roughly 0.2 eV higher for each positive charge and lower for each negative one, which can be 100% of them, and that isn't added. The few drawn atoms leave the zero of the shifts with a hole unsure by about 0.04 eV, or 8% of a shift of 0.5 eV. In five defects' cells, a cutoff of 600 eV or four k-points moved r²SCAN's shifts by at most 0.01 eV, or 2% of their mean size. Between gases, such shifts were within about 5% of those of PySCF with all electrons, though each metal had only two or three gases. No larger cell was tried, and no second code has repeated a film.", "lab_check": "Against hydroxyls' measured O 1s shifts in eight crystalline hydroxides and oxyhydroxides, r²SCAN's were 14% (0.16 eV) off on average, mostly too small, which passes our bar of 25%. LAK's and HSE06's were 12% off. In amorphous InGaZnO₄, ZnGa₂O₄ and ZnAl₂O₄, seven separations of O 1s from a metal's line, less the same in that metal's own oxide, were 92% (0.23 eV) off in r²SCAN, which misses that bar, though the sources themselves scatter by 0.1 to 0.3 eV. The shifts of metal–metal bonds in GaSe and InSe had the right sign and were 33% too small, but are too few for a test. No shift at a vacancy or a hydride was checked.", "series": "XPS shifts: added H atoms in amorphous InGaZnO₄ of low density (5.53 g/cm³)", "cell": {"name": "cell 3, site 129", "atoms_with_no_defect": "In24 Ga24 Zn24 O96", "side_Å": 13.13, "film's_density_g/cm³": 5.53}, "charge": "−1", "hydrogen_is": "H on metal", "atoms_within_4_Å_of_the_defect_or_described_below,_by_their_numbers_in_this_cell,_xyz_in_Å": "H 168: 0.00 0.00 0.00; Zn 58: -0.02 -1.27 1.03; Ga 38: -0.19 1.90 -0.44; O 144: -1.89 1.70 0.32; O 84: 1.65 2.10 -0.29; O 153: 0.29 1.58 2.28; O 160: 0.99 -2.58 -0.48; O 145: 1.73 -0.24 -2.39; Zn 63: -2.58 0.33 1.43; O 107: -0.55 1.76 -2.36; Zn 56: 0.75 -1.93 -2.36; O 115: -1.59 -0.84 2.58; In 1: 3.02 0.34 -0.91; O 161: 3.05 0.07 1.18; O 112: -3.09 -1.19 0.12; O 113: 0.97 -1.66 2.77; In 13: 2.31 1.88 1.81; O 129: -1.14 -3.06 1.22; Ga 37: 0.45 0.62 -3.42; O 143: -0.60 -0.92 -3.53; In 18: 0.10 0.15 3.82; O 79: -0.64 3.77 -0.79", "about_this_form": ["This form came from a search for H on metal, which usually isn't the lowest at this charge: in r²SCAN a hydroxyl beside a metal–metal bond is often lower."], "atoms": [{"line": "O 1s of atom 160", "is": "the most changed O within 4 Å", "neighbours_(and_how_many_O_each_metal_has)": "Ga at 1.86 Å (4 O), Zn at 1.96 Å (4 O), Zn at 2.00 Å (4 O), Zn at 2.24 Å (4 O)", "from_the_defect_Å": 2.81, "in_the_perfect_film": "Ga at 1.90 Å (4 O), Zn at 2.03 Å (4 O), Zn at 2.05 Å (4 O), Zn at 2.08 Å (4 O)", "moved_from_there_Å": 0.25, "initial-state_shift_in_r²SCAN_eV": 0.26, "of_which_the_change_from_the_perfect_film_eV": -0.54, "shift_with_the_hole_eV": {"r²SCAN": 0.19, "LAK": 0.17, "HSE06": 0.16}}, {"line": "Zn 2p of atom 58", "is": "the nearest metal to an H on metal", "neighbours": "O at 2.04, 2.12, 2.24 and 2.25 Å; H at 1.64 Å; nearest metal Ga at 2.92 Å", "from_the_defect_Å": 1.64, "in_the_perfect_film": "O at 1.97, 1.99, 2.02 and 2.05 Å; nearest metal Ga at 2.76 Å", "moved_from_there_Å": 0.59, "initial-state_shift_in_r²SCAN_eV": 0.33, "of_which_the_change_from_the_perfect_film_eV": -0.07, "shift_with_the_hole_eV": {"r²SCAN": 0.09, "LAK": 0.13, "HSE06": 0.05}}], "other_atoms_within_4_Å": {"columns": "the atom (and its neighbours), its distance from the defect in Å, its initial-state shift in r²SCAN, and the change in that from the perfect film, in eV", "rows": ["Ga 38 (4 O and 1 H, was 4 O) 1.96 0.15 -0.13", "O 144 (Ga2Zn) 2.57 -0.10 -0.26", "O 84 (In3Ga) 2.69 -0.03 -0.27", "O 153 (In3) 2.79 -0.43 -0.01", "O 145 (InGaZn) 2.96 -0.48 -0.22", "Zn 63 (4 O) 2.97 -0.30 0.01", "O 107 (Ga3) 2.99 -0.04 -0.19", "Zn 56 (4 O) 3.14 -0.39 -0.34", "O 115 (In2Zn3, was InZn3) 3.14 -0.50 -0.37", "In 1 (5 O) 3.17 -0.25 -0.11", "O 161 (In3) 3.27 -0.37 -0.12", "O 112 (Ga2Zn2, was Ga2Zn) 3.32 -0.04 0.17", "O 113 (In3Zn) 3.37 -0.12 -0.21", "In 13 (6 O) 3.49 -0.12 -0.02", "O 129 (InGa2Zn2, was Ga2Zn3) 3.49 -0.20 -0.05", "Ga 37 (4 O) 3.51 -0.48 -0.15", "O 143 (Ga2Zn) 3.69 -0.18 -0.17", "In 18 (6 O) 3.83 -0.30 -0.08", "O 79 (InGa2) 3.90 -0.58 -0.36"]}, "initial-state_shifts_in_r²SCAN_of_the_cell's_96_O": {"mean_change_from_the_perfect_film_of_the_13_within_4_Å_eV": -0.2, "greatest_eV": {"here": 0.6, "at_the_same_sites_in_the_perfect_film": 0.8}, "number_over_+0.8_eV": {"here": 0, "at_the_same_sites_in_the_perfect_film": 1}}, "rough_addition_to_the_shifts_beside_the_defect_if_it_were_alone,_with_no_background_or_free_carriers,_as_a_point_charge_in_the_film's_calculated_static_permittivity_eV": -0.23, "mean_seconds_for_one_hole_on_16_vCPUs,_with_the_last_two_starting_from_r²SCAN's_orbitals": {"the start in PBEsol": 288, "r²SCAN": 516, "LAK": 468, "HSE06": 2954}, "run_times": ["r²SCAN ground state, with core levels and field gradients, in VASP, 2 runs (168 to 169 atoms): 445 to 896 s each on 16 vCPUs (AMD EPYC, Intel Xeon).", "single points with a core hole in r²SCAN, then LAK, then HSE06, in VASP, 2 runs (169 atoms): 3,524 to 4,931 s each on 16 vCPUs (AMD EPYC, Intel Xeon).", "LAK ground state, with core levels and field gradients, in VASP (169 atoms): 996 s on 16 vCPUs (AMD EPYC).", "HSE06 ground state, with core levels and field gradients, in VASP (169 atoms): 3,166 s on 16 vCPUs (AMD EPYC)."]}